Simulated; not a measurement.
{"formula": "Zr2V4Zn3N3", "space_group": "C2/c", "property": "orbital make-up of the electronic states", "method": {"name": "r²SCAN, with Löwdin's projections of the states", "program": "our DFT code", "known_error": "In our tests on 61 crystals, our DFT code and VASP agreed within 0.05 eV on a centre and 1 point on a share nine times in ten, but another choice of orbitals often changes a share by 10 to 60% of itself, and typically moves a centre by 0.1 eV, or by 0.3 for an early metal's d and 0.7 for a metal's p."}, "notes": ["Our DFT code projects the states on free atoms' orbitals, made orthogonal by Löwdin's method, and our own script averages over energy, so counts and shares are approximate.", "A shell's centre is the mean energy of the middle 80% of its filled states, over all its element's atoms, and its marks are the means around their 10% and 90% points. Its count includes its share of the bonds, so a formally empty shell has one too.", "What a shell has below the lowest energy that is counted, as in the 2s bands of N, O and F, is left out, so its count can be short.", "In our tests against measurement (in arXiv:1505.05245 and arXiv:2007.11150), r²SCAN put the d states of Zn and Cd 1.6 to 3.2 eV too high.", "Energies are from the Fermi level, and states are counted down to −12 eV, or −17 for Zn 3d. A shell may have gaps between its marks, so its centre is a mean and needn't be a level. Weight in a distant band can pull a mark far out, and the centre too.", "Densities of states are of both spins, and are converged to about 5%, except beside narrow peaks and in dips. Those at the Fermi level are averaged over about 0.1 eV, so beside a steep edge they take in its tail.", "The rest of the states lies in shells that aren't named, such as most elements' outer s, or in no orbital, as between the atoms. Most metals' empty p shells aren't projected on, so their neighbours' counts and shares take in part of that weight."], "values": {"filled_shells": {"Zr 4d": {"electrons_per_atom": 3.1, "centre_eV": -2.56, "lower_mark_eV": -6.7, "upper_mark_eV": -0.4}, "V 3d": {"electrons_per_atom": 3.8, "centre_eV": -2.43, "lower_mark_eV": -6.4, "upper_mark_eV": -0.4}, "Zn 3d": {"electrons_per_atom": 9.9, "centre_eV": -7.26, "lower_mark_eV": -7.8, "upper_mark_eV": -6.8}, "N 2p": {"electrons_per_atom": 4.1, "centre_eV": -6.05, "lower_mark_eV": -7.3, "upper_mark_eV": -4.7}}, "states_at_the_fermi_level_per_eV_per_atom": 0.46, "mean_states_per_eV_per_atom_in_ranges_from_the_fermi_level": {"−1.5 to 0 eV": 0.59, "−0.3 to 0 eV": 0.52, "0 to 0.3 eV": 0.49, "0 to 1.5 eV": 0.66}, "shares_at_the_fermi_level_percent": {"V 3d": 70, "Zr 4d": 18, "N 2p": 3, "Zn 3d": 1, "the rest": 8}, "states_at_the_fermi_level_per_eV_per_atom_of_its_element": {"Zr 4d": 0.51, "V 3d": 0.97, "Zn 3d": 0.016, "N 2p": 0.06}}, "structure": {"cell": {"a": 8.942, "b": 5.162, "c": 13.326, "beta": 102.85}, "sites": [["Zr", "8f", 0.0421, 0.0803, 0.8836], ["V", "8f", 0.1077, 0.4104, 0.0743], ["V", "8f", 0.2287, 0.4203, 0.4259], ["Zn", "4e", 0, 0.4295, 0.25], ["Zn", "8f", 0.2444, 0.1604, 0.2509], ["N", "4c", 0.25, 0.25, 0], ["N", "8f", 0.0827, 0.2477, 0.5002]], "relaxed_in": "r²SCAN", "starting_structure": "a calculated one from the Open Quantum Materials Database"}, "ground_state": {"method": "r²SCAN", "program": "our DFT code", "energy_above_hull_meV_per_atom": 14, "magnetic_order": "none"}, "notes_on_the_results": {"notes": ["Within 1.5 eV of the Fermi level the density of states, per eV and atom and averaged over about 0.1 eV, is highest (0.99) at the upper end of that range. Within 1.5 eV of the Fermi level it is lowest (0.46) at +0.05 eV."]}, "run_times": {"this_property": ["Our DFT code, r²SCAN single point with density of states (24 atoms, 192 k-points, 1,125-point k-mesh for the density of states): 1.9 min on 16 vCPUs (AMD EPYC)."]}}